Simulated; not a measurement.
{"formula": "MgNi2TeO6", "space_group": "P2_1/c", "property": "dielectric response", "method": {"name": "r²SCAN+U (U = 2.4 eV on Ni) finite displacements for the vibrations and the Born charges, by forces and Berry phases, and HSE06 perturbation theory for the electronic permittivity, at 0 K, in its magnetic order", "program": "dft", "known_error": "In our tests of this method on magnetic insulators in which HSE06 gave a value, most of them with a U, the electronic permittivity was typically 5% from the measured one (12 crystals, whose mean errors reached 10%), and the static one typically 7% (15, many measured at room temperature, whose mean errors reached 21%)."}, "notes": ["The indices and the reflectance, at normal incidence, hold well below the gap and above the vibrations, and the polarisability is by Clausius and Mossotti's relation. A single permittivity is a mean over directions, and the single index and the reflectance follow from the mean electronic permittivity. The principal indices are listed lowest first, and the birefringence is their spread.", "Tensors have x along a and y in the plane of a and b, and a Born tensor is that of the atom at its site's listed position, with a row for each direction of the field. An element's sites are numbered in the structure's order.", "The listed frequencies are harmonic, at Γ and transverse, with each degenerate set given once. Stability away from Γ wasn't calculated.", "The values leave out spin–orbit coupling.", "The remaining notes are on the crystal's structure and ground state.", "In our tests on oxides of divalent Mn or Ni, the gap in r²SCAN with a U was mostly too narrow, by up to 1.8 eV.", "r²SCAN+U can choose the wrong magnetic order, or give one to a crystal that really has none."], "caution": "Some of these results are doubtful; see the notes after them.", "values": {"static_permittivity": 16.3, "electronic_permittivity": 3.92, "ionic_permittivity": 12.3, "refractive_index": 1.98, "principal_refractive_indices": [1.939, 1.98, 2.023], "birefringence": 0.085, "reflectance_below_the_gap": 0.108, "electronic_polarisability_Å3_per_formula_unit": 12.3, "static_permittivity_tensor": [[12.4, 0, 3.3], [0, 10.3, 0], [3.3, 0, 26.1]], "electronic_permittivity_tensor": [[4.09, 0, 0.02], [0, 3.76, 0], [0.02, 0, 3.92]], "born_charges_e": [{"site": "Mg", "mean": 2.33, "tensor": [[2.18, 0.15, -0.15], [-0.14, 2.52, 0.2], [0.14, 0.26, 2.29]]}, {"site": "Ni", "mean": 2.14, "tensor": [[2.25, 0.11, 0.07], [0.11, 2.1, -0.14], [0, 0.1, 2.08]]}, {"site": "Te", "mean": 4.99, "tensor": [[5.56, 0.13, 0.01], [0.49, 4.47, -0.14], [0.09, 0.54, 4.95]]}, {"site": "O1", "mean": -2.01, "tensor": [[-2.32, 0.23, -0.01], [0.23, -1.8, 0.06], [-0.05, -0.11, -1.89]]}, {"site": "O2", "mean": -1.92, "tensor": [[-1.94, -0.08, -0.11], [-0.21, -2.1, -0.37], [-0.14, -0.49, -1.73]]}, {"site": "O3", "mean": -1.87, "tensor": [[-1.86, 0.18, 0.13], [0.18, -1.69, 0.36], [0.08, 0.26, -2.08]]}], "infrared_active_frequencies_cm-1": [103, 108, 131, 132, 144, 152, 181, 197, 221, 223, 229, 267, 281, 303, 329, 352, 355, 355, 382, 416, 423, 433, 444, 478, 493, 515, 549, 612, 615, 669, 683, 759, 761], "permittivity_that_each_adds": [5.91, 0.07, 0.09, 0.0, 0.52, 0.04, 0.0, 0.23, 0.04, 0.7, 0.01, 0.12, 1.0, 0.09, 0.36, 0.12, 0.46, 0.23, 0.11, 0.04, 0.52, 0.43, 0.21, 0.2, 0.18, 0.12, 0.05, 0.02, 0.2, 0.1, 0.0, 0.11, 0.06], "other_optical_frequencies_cm-1": [137, 174, 177, 190, 206, 239, 261, 280, 314, 318, 330, 341, 438, 451, 479, 494, 528, 548, 582, 600, 626, 685, 739, 740], "highest_polar_longitudinal_frequency_cm-1": 809}, "structure": {"cell": {"a": 5.149, "b": 5.248, "c": 9.221, "beta": 123.11}, "sites": [["Mg", "2a", 0, 0, 0], ["Ni", "4e", 0.2022, 0.0445, 0.7055], ["Te", "2d", 0.5, 0, 0.5], ["O", "4e", 0.1476, 0.1799, 0.4672], ["O", "4e", 0.2185, 0.7115, 0.3947], ["O", "4e", 0.4111, 0.1039, 0.277]], "relaxed_in": "r²SCAN+U (U = 2.4 eV on Ni)", "starting_structure": "a calculated one from the Alexandria database"}, "ground_state": {"method": "r²SCAN+U", "program": "dft", "energy_above_hull_meV_per_atom": 68, "magnetic_order": "antiferromagnetic"}, "notes_on_the_results": {"notes": ["Those differ slightly, which adds to the error of any difference between the runs, and can by itself fail a check.", "Perturbation theory here doesn't take r²SCAN with spin, so the electronic permittivity is HSE06's, on the same structure. The field's k-mesh was a little too coarse. So HSE06's response is corrected by half of the change that PBEsol+U shows from that mesh to a converged one, since HSE06's electronic permittivity changed by about that share in our tests. Uncorrected, the mean electronic permittivity is 3.88.", "Of the 12.3 that the ions add to the mean permittivity, 5.91 comes from the vibration at 103 cm⁻¹ (kinetic energy 82% Mg) and 1.00 from that at 281 cm⁻¹ (35% O, 30% Mg and 26% Ni). The polar vibrations' mean frequency, weighted by what each adds and taken over inverse squares, is 137 cm⁻¹.", "The lowest optical vibration's kinetic energy is 82% Mg, and the highest one's 85% O and 11% Mg.", "The structure's symmetry forbids piezoelectricity.", "For comparison, the crystal was relaxed again and calculated wholly in PBEsol, with a U of 6.2 eV on Ni. Its volume there is 0.5% larger. Its gap on the k-mesh is then 2.44 eV. That gives a mean electronic permittivity of 4.45 and a static one of 21.0, with the lowest vibration at 80 cm⁻¹. That relaxation, and any run in PBEsol with phonons or Berry phases, count in this record's times, but not in its values.", "The remaining notes are on the crystal's structure and ground state.", "The crystal lies 68 meV per atom above another structure of this formula, one from our own calculations in space group R3."]}, "run_times": {"this_property": ["r²SCAN+U finite-difference Γ-point phonons with their ground state (20 atoms, 48 k-points, spin-polarised): 8.6 min on 16 vCPUs (AMD EPYC).", "r²SCAN+U single point with Berry-phase polarisation, 31 runs (20 atoms, 75 k-points, spin-polarised): 16 to 29 s each on 16 vCPUs (AMD EPYC), summing to 11 min.", "HSE06 single point (20 atoms, 12 k-points, spin-polarised): 36 s on 16 vCPUs (AMD EPYC).", "HSE06 DFPT permittivity and Born charges with their ground state (20 atoms, 12 k-points, spin-polarised): 24 min on 16 vCPUs (AMD EPYC).", "PBEsol+U single point (20 atoms, 48 k-points, spin-polarised): 19 s on 4 vCPUs (AMD EPYC).", "PBEsol+U single point, 2 runs (20 atoms, 200 k-points, spin-polarised): 26 to 27 s each on 16 vCPUs (AMD EPYC).", "PBEsol+U single point with band energies, 4 runs (20 atoms, 200 k-points, spin-polarised): from 26 s (bands at 19 k-points) to 44 s (bands at 102 k-points) on 16 vCPUs (AMD EPYC), summing to 2.3 min.", "PBEsol+U DFPT permittivity and Born charges with their ground state (20 atoms, 12 k-points, spin-polarised): 1.7 min on 16 vCPUs (AMD EPYC).", "PBEsol+U DFPT permittivity and Born charges with their ground state (20 atoms, 72 k-points, further k-points of its own for the field's response, spin-polarised): 97 s on 16 vCPUs (AMD EPYC).", "PBEsol+U relaxation (20 atoms, 48 k-points, spin-polarised, 5 steps): 16 s on 16 vCPUs (AMD EPYC).", "PBEsol+U DFPT Γ-point phonons, permittivity and Born charges with their ground state (20 atoms, 72 k-points, further k-points of its own for the field's response, spin-polarised): 3.1 min on 16 vCPUs (AMD EPYC).", "Together these used 14 vCPU-hours."]}}